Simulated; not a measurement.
{"formula": "BiIn2Se4", "space_group": "P4/nnc", "property": "point defect", "of": {"defect": "S on Se's site"}, "method": {"name": "HSE06 supercell at one k-point, with the atoms held where r²SCAN+rVV10 left them after a search in PBEsol, and corrected for its size", "program": "VASP 6.6.1, with our DFT code for the band gap and the permittivities, and pydefect 0.10.1 for the correction"}, "notes": ["Charges from +4 to −2 were calculated, in a supercell of 56 atoms whose images lie 11.1 Å apart. There, at one mean-value k-point, away from Γ, VASP relaxed 24 defect structures with PBEsol, and then, with r²SCAN+rVV10, the best at each charge that the defect held. A relaxation stops, often at its first step in the second functional, once it is predicted to gain under 4 meV more in the first or 8 meV in the second, and that gain is counted. One that runs out of steps may have up to 50 meV left. The size correction (after Kumagai and Oba) uses a static permittivity of 10.6 to 19.8 by axis.", "An electron that might trap itself beside it wasn't sought. Only the nearest neighbours are listed, so longer bonds may be left out.", "The remaining notes are on the crystal's structure and ground state.", "Without spin–orbit coupling, the gap in r²SCAN+rVV10 of a compound of Pb, Bi or Po can be far wider than the real one, as it is in PbTe and Bi₂Te₃.", "With spin–orbit coupling a gap in r²SCAN+rVV10 is usually too narrow, so it needn't be nearer the real one than the gap without."], "caution": "Some of these results are doubtful; see the notes after them.", "values": {"host_band_gap_eV": 2.29, "stable_charges": null, "transition_levels": [{"charges": "+4/+2", "above_valence_band_eV": null, "below_conduction_band_eV": null}, {"charges": "+2/0", "above_valence_band_eV": null, "below_conduction_band_eV": null}, {"charges": "0/-2", "above_valence_band_eV": null, "below_conduction_band_eV": null}]}, "structure": {"origin_choice": 2, "cell": {"a": 7.837, "c": 13.611}, "sites": [["Bi", "4e", 0.25, 0.25, 0.1322], ["In", "4c", 0.25, 0.75, 0.75], ["In", "4d", 0.25, 0.75, 0], ["Se", "16k", 0.064, 0.5789, 0.1257]], "relaxed_in": "r²SCAN+rVV10", "starting_structure": "a guess, made by putting other elements into another crystal's structure, and relaxing or resizing it with learned potentials"}, "ground_state": {"method": "r²SCAN+rVV10", "program": "our DFT code", "energy_above_hull_meV_per_atom": 0, "magnetic_order": "none"}, "notes_on_the_results": {"notes": ["VASP then ran HSE06 on five of the defect's structures and on the perfect cell, with the atoms held. Those are the states that were stable in r²SCAN or might become so, and the hybrid hasn't tested any other charge. The valence-band top is the perfect cell's highest level, moved by r²SCAN's step from its k-point to the true top, and the gap of 2.3 eV is HSE06's by our DFT code. These values leave out spin–orbit coupling, which narrows the ground state's gap by 0.46 eV.", "As the Fermi level rises through the gap, the defect's charge seems to go from +4 to +2, then 0, then −2. (+4/+2) isn't settled: at a charge of +3, no state was found that holds its electron, but with a calculated band mass of 0.33 free-electron masses that would be bound too tightly for a hydrogen-like model. Whatever that state's energy, the charges +4 and +2 cross 0.20 eV above the valence-band top and 2.09 eV below the conduction-band bottom. The charge of +2 may not be stable at all, since the state at a charge of +3 may lie lower. (+2/0) isn't settled, and came out 0.41 eV above the valence-band top and 1.88 eV below the conduction-band bottom. It takes more than one electron at once (negative U), and there the charge +1 lies 0.28 eV higher. (0/−2) isn't settled: at a charge of −1, its hole might trap itself in so polar a crystal, and no distortion that would trap it was calculated. Whatever that state's energy, the charges 0 and −2 cross 2.18 eV above the valence-band top and 0.11 eV below the conduction-band bottom. The charge of 0 may not be stable at all, since the state at a charge of −1 may lie lower.", "Counting from the valence-band top, the study from r²SCAN+rVV10's energies, in the same gap, has (+4/+2) unsettled at 0.17 eV; (+2/0) at 0.39 eV; (0/−2) unsettled at 2.12 eV. Not all of that study's levels are settled.", "At a charge of 0, it has 2 In at 2.50 Å and 1 Bi at 2.85 Å, where Se had 2 In at 2.61 Å and 1 Bi at 2.96 Å. At a charge of −2, it has 2 In at 2.49 Å and 1 Bi at 2.86 Å, where Se had 2 In at 2.61 Å and 1 Bi at 2.96 Å, and lies 0.3 Å off the site. At a charge of +2, it has 2 In at 2.50 Å and 1 Bi at 2.85 Å, where Se had 2 In at 2.61 Å and 1 Bi at 2.96 Å, and one Bi atom has moved 1.3 Å off its site. At a charge of +4, it has 2 In at 2.53 to 2.59 Å and 1 Bi at 2.78 Å, where Se had 2 In at 2.61 Å and 1 Bi at 2.96 Å, and lies 0.4 Å off the site, and 2 Bi atoms have moved 1.3 Å off their sites.", "At a charge of +4 and +2 at least one starting structure didn't settle, or rearranged the whole cell, and is left out.", "The remaining notes are on the crystal's structure and ground state.", "The ground state's band edges weren't searched for again with spin–orbit coupling, so its gap with that may be too wide."], "on_the_method": {"known_error": "This sort of defect wasn't checked systematically, but donors' levels deeper than 0.1 eV were 0.3 eV from measured ones on average, and anion vacancies' 0.5 eV."}}, "run_times": {"this_property": ["Our DFT code, r²SCAN single point (28 atoms, 18 k-points): 26 s on 4 vCPUs (AMD EPYC).", "Our DFT code, r²SCAN single point (28 atoms, 75 k-points): 13 s on 16 vCPUs (AMD EPYC).", "Our DFT code, r²SCAN single point with band energies, 3 runs (28 atoms, 18 k-points): from 14 s (bands at 16 k-points) to 36 s (bands at 17 k-points) on 16 vCPUs (AMD EPYC), summing to 68 s.", "Our DFT code, HSE06 single point with band energies (28 atoms, 18 k-points, bands at 2 k-points): 4.2 min on 32 vCPUs (AMD EPYC).", "Our DFT code, r²SCAN single point with band energies (28 atoms, 32 k-points, bands at 4 k-points): 14 s on 16 vCPUs (AMD EPYC).", "Our DFT code, r²SCAN DFPT Γ-point phonons, permittivity and Born charges with their ground state (28 atoms, 16 k-points, further k-points of its own for the field's response): 2.0 min on 16 vCPUs (AMD EPYC).", "pydefect, finite-size charge corrections, 50 runs: 2 to 5 s each on 4 vCPUs, summing to 2.6 min.", "Its runs, timed or not, include those on the perfect crystal, and the semilocal search for the defect's structures."]}}